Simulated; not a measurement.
{"formula": "BiIr2O6", "space_group": "P-31m", "property": "a calculation that gave no result", "of": {"calculation": "a fit to the energies of spin orders", "settings": {"transition": "Néel"}}, "method": {"name": "a fit to the energies of spin orders, for the crystal as relaxed in r²SCAN", "program": "The DFT code for the ground state"}, "notes": ["Those differ slightly, which adds to the error of any difference between the runs, and can by itself fail a check.", "The remaining notes are on the crystal's structure and ground state.", "With spin–orbit coupling a gap in r²SCAN is usually too narrow, so it needn't be nearer the real one than the gap without.", "The magnetic orders were compared without spin–orbit coupling, which is strong on Ir, and can change which is lowest.", "r²SCAN can choose the wrong magnetic order, or give one to a crystal that really has none."], "caution": "The crystal's structure or ground state is in some doubt; see the notes after the results.", "structure": {"cell": {"a": 5.269, "c": 4.805}, "sites": [["Bi", "1a", 0, 0, 0], ["Ir", "2d", "1/3", "2/3", 0.5], ["O", "6k", 0.3668, 0, 0.2805]], "relaxed_in": "r²SCAN", "starting_structure": "a calculated one from the Alexandria database"}, "ground_state": {"method": "r²SCAN", "program": "dft", "energy_above_hull_meV_per_atom": 66, "magnetic_order": "antiferromagnetic"}, "notes_on_the_results": {"notes": ["The calculation in r²SCAN gave no ordering temperature. The couplings were to be fitted to the energies of collinear orders. 13 runs were made, in cells of up to 18 atoms, of which 4 are left out, for moments that changed their sizes or directions. The k-meshes have 72 to 150 points. That leaves too few to fix the couplings, so there are no values. Spins that turn over or change size with their order don't follow a Heisenberg model.", "The remaining notes are on the crystal's structure and ground state.", "Without a U, the gap in r²SCAN of a compound with moments on an open d shell can be several times too narrow."]}, "run_times": {"this_calculation": ["r²SCAN single point, 5 runs (spin-polarised): from 9 s to 12 s (both of those: 18 atoms, 75 k-points) on 4 vCPUs (AMD EPYC), summing to 53 s.", "r²SCAN single point, 10 runs (18 atoms, spin-polarised): from 8 s to 11 s (both of those: 72 k-points) on 16 vCPUs (AMD EPYC), summing to 88 s.", "r²SCAN single point, 3 runs (spin-polarised): from 36 s (18 atoms, 75 k-points) to 53 s (9 atoms, 150 k-points) on 4 vCPUs (AMD EPYC), summing to 2.1 min.", "r²SCAN single point (18 atoms, 72 k-points, spin-polarised): 25 s on 16 vCPUs (AMD EPYC).", "Together these used 42 vCPU-minutes."]}}